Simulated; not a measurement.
{"formula": "RbAsBrF3", "space_group": "P-1", "property": "electric field gradients and quadrupole couplings", "method": {"name": "r²SCAN", "program": "dft", "known_error": "In our tests on 74 crystals, 83 quadrupole couplings of various elements lay typically 10% from the measured ones, and within 25% four times in five, though small ones can be far off."}, "notes": ["The gradients are for atoms at rest. Vzz is the tensor's principal value of largest size. A coupling is the size of eQVzz/h, for the isotope's tabulated quadrupole moment Q (Stone, IAEA, INDC(NDS)-0833, 2021). A site's number counts its element's sites in the structure's order.", "The remaining notes are on the crystal's structure and ground state.", "The gap of a halide in r²SCAN is typically 25 to 35% too narrow, by our tests."], "values": {"sites": {"Rb": {"Vzz_1e21_V_per_m2": 1.54, "asymmetry": 0.19, "isotope": "87Rb", "quadrupole_coupling_size_MHz": 4.98, "highest_NQR_line_MHz": 2.51}, "As": {"Vzz_1e21_V_per_m2": -23.3, "asymmetry": 0.12, "isotope": "75As", "quadrupole_coupling_size_MHz": 175, "highest_NQR_line_MHz": 87.7}, "Br": {"Vzz_1e21_V_per_m2": -8.42, "asymmetry": 0.22, "Vzz_axis": "at 87° to its shortest bond (to As)", "isotope": "79Br", "quadrupole_coupling_size_MHz": 62.9, "highest_NQR_line_MHz": 31.7}, "F1": {"Vzz_1e21_V_per_m2": 16.8, "asymmetry": 0.05}, "F2": {"Vzz_1e21_V_per_m2": 14.6, "asymmetry": 0.06}, "F3": {"Vzz_1e21_V_per_m2": 15.0, "asymmetry": 0.11}}}, "structure": {"cell": {"a": 4.689, "b": 7.766, "c": 8.598, "alpha": 113.04, "beta": 99.37, "gamma": 105.99}, "sites": [["Rb", "2i", 0.0085, 0.3333, 0.1745], ["As", "2i", 0.3368, 0.1593, 0.7154], ["Br", "2i", 0.4644, 0.7775, 0.5835], ["F", "2i", 0.2562, 0.7415, 0.1873], ["F", "2i", 0.2902, 0.1349, 0.9101], ["F", "2i", 0.3498, 0.4122, 0.8085]], "relaxed_in": "r²SCAN", "starting_structure": "a calculated one from the Open Quantum Materials Database"}, "ground_state": {"method": "r²SCAN", "program": "dft", "energy_above_hull_meV_per_atom": 0, "magnetic_order": "none"}, "notes_on_the_results": {"notes": ["By Löwdin's projections, Br's p orbital along the axis of Vzz holds 1.94 electrons, and the two across it 1.83 each on average. These counts move charge from anions to cations, so they compare only between sites with like neighbours, and to about 0.03 electron. In our tests an imbalance of under 0.2 electron followed the gradient poorly."]}, "run_times": {"this_property": ["r²SCAN single point with electric field gradients (12 atoms, 160 k-points): 6 s on 16 vCPUs (AMD EPYC).", "r²SCAN single point (12 atoms, 160 k-points): 15 s on 16 vCPUs (Intel Xeon).", "Together these used 5.6 vCPU-minutes."]}}